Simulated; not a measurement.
{"formula": "MgMn2S4", "space_group": "Imma", "property": "electric field gradients and quadrupole couplings", "method": {"name": "r²SCAN", "program": "dft", "known_error": "In our tests on 74 crystals, none a known magnet or with a U, 83 quadrupole couplings lay typically 10% from the measured ones, but small ones can be far off, and in four salts with nearly degenerate d orbitals Fe's Mössbauer splittings were mostly 1.6 to 3 times too large."}, "notes": ["The gradients are for atoms at rest. Vzz is the tensor's principal value of largest size. A coupling is the size of eQVzz/h, for the isotope's tabulated quadrupole moment Q (Stone, IAEA, INDC(NDS)-0833, 2021). A site's number counts its element's sites in the structure's order.", "The remaining notes are on the crystal's structure and ground state.", "r²SCAN can choose the wrong magnetic order, or give one to a crystal that really has none."], "caution": "Some of these results are doubtful; see the notes after them.", "values": {"sites": {"Mg": {"Vzz_1e21_V_per_m2": -0.32, "asymmetry": 0.32, "isotope": "25Mg", "quadrupole_coupling_size_MHz": 1.55, "highest_NQR_line_MHz": 0.457}, "Mn1": {"Vzz_1e21_V_per_m2": -1.07, "asymmetry": 0.26, "Vzz_axis": "at 47° to its shortest bond (to S)", "isotope": "55Mn", "quadrupole_coupling_size_MHz": 8.51, "highest_NQR_line_MHz": 2.52}, "Mn2": {"Vzz_1e21_V_per_m2": -0.68, "asymmetry": 0.97, "isotope": "55Mn", "quadrupole_coupling_size_MHz": 5.41, "highest_NQR_line_MHz": 1.44}, "S1": {"Vzz_1e21_V_per_m2": -7.65, "asymmetry": 0.23, "isotope": "33S", "quadrupole_coupling_size_MHz": 12.8, "highest_NQR_line_MHz": 6.47}, "S2": {"Vzz_1e21_V_per_m2": 6.45, "asymmetry": 0.34, "isotope": "33S", "quadrupole_coupling_size_MHz": 10.8, "highest_NQR_line_MHz": 5.52}}}, "structure": {"cell": {"a": 7.07, "b": 7.352, "c": 10.174}, "sites": [["Mg", "4a", 0, 0, 0], ["Mn", "4b", 0, 0, 0.5], ["Mn", "4c", 0.25, 0.25, 0.25], ["S", "8h", 0, 0.0316, 0.2507], ["S", "8i", 0.2489, 0.25, 0.4839]], "relaxed_in": "r²SCAN", "starting_structure": "a calculated one from the Alexandria database"}, "ground_state": {"method": "r²SCAN", "program": "dft", "energy_above_hull_meV_per_atom": 42, "magnetic_order": "antiferromagnetic"}, "notes_on_the_results": {"notes": ["By Löwdin's projections, Mn1's d orbitals hold 5.35 electrons, and dxy + dx²−y² − (dxz + dyz)/2 − dz² is −0.01, with z along the axis of Vzz; Mn2's d orbitals hold 5.36 electrons, and dxy + dx²−y² − (dxz + dyz)/2 − dz² is −0.02, with z along the axis of Vzz. These counts move charge from anions to cations, so they compare only between sites with like neighbours, and to about 0.03 electron. A positive imbalance makes Vzz more positive, but uneven p orbitals, which aren't counted, often outweigh it.", "The gradients are those of the magnetic state, whose order, uneven filling of the orbitals or slight distortion can give a site a gradient or an asymmetry that the structure's symmetry forbids. Where it makes a site's atoms differ, the largest is given. Vzz runs from −7.65 to −6.67 at S1. An NQR line leaves out the hyperfine field of that order, which would split it.", "Where the asymmetry is near 1, Vzz's sign and axis say little.", "The remaining notes are on the crystal's structure and ground state.", "Learned potentials relaxed some other structures of this formula and put them higher, and DFT didn't calculate them, so one may still be lower.", "In its magnetic order, a distortion shifts atoms by up to 0.05 Å, which is averaged out in the structure that is given.", "Calculated moments can open a gap as narrow as this crystal's in one that is really a metal, as r²SCAN's do in TaSe₂, though a real gap may also be wider."]}, "run_times": {"this_property": ["r²SCAN single point with electric field gradients (28 atoms, 192 k-points, spin-polarised): 3.9 min on 16 vCPUs (Intel Xeon).", "r²SCAN single point (28 atoms, 192 k-points, spin-polarised): 2.8 min on 16 vCPUs (AMD EPYC).", "Together these used 1.8 vCPU-hours."]}}